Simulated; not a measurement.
{"formula": "PbMn5Br12", "space_group": "C2/m", "property": "orbital make-up of the electronic states", "method": {"name": "r²SCAN+U+rVV10 (U = 1.7 eV on Mn), with Löwdin's projections of the states", "program": "our DFT code", "known_error": "In our tests on eleven compounds of Cr to Ni, VASP's U, which acts on other orbitals than our DFT code's, gave the d states 1 to 9 points more of the valence edge, in one made the lowest empty state another band's, and moved the d states' centre up by up to 0.4 eV and the anion's p down by up to 0.6 in the five where those were compared, while another choice of orbitals often changes a share by 10 to 60% of itself."}, "notes": ["Our DFT code projects the states on free atoms' orbitals, made orthogonal by Löwdin's method, and our own script averages over energy, so counts and shares are approximate.", "A shell's centre is the mean energy of the middle 80% of its filled states, over all its element's atoms, and its marks are the means around their 10% and 90% points. Its count includes its share of the bonds, so a formally empty shell has one too.", "Energies are from the valence-band top, and states are counted down to −12 eV, or −17 for Pb 6s, Pb 6p and Br 4p. A shell may have gaps between its marks, so its centre is a mean and needn't be a level. Weight in a distant band can pull a mark far out, and the centre too.", "The U lowers the filled states of the shell that it acts on and raises the empty ones, so these figures depend on its size.", "The shares of the highest filled and the lowest empty state are means over any states that are degenerate with them. Those within 0.3 eV can differ, since a flatter band nearby can outweigh that state.", "The rest of the states lies in shells that aren't named, such as most elements' outer s, or in no orbital, as between the atoms. Most metals' empty p shells aren't projected on, so their neighbours' counts and shares take in part of that weight.", "These states are calculated without spin–orbit coupling, which would split Br 4p and Pb 6p.", "The remaining notes are on the crystal's structure and ground state.", "In our tests on five chlorides and bromides, the gap in r²SCAN with a U was up to 1.5 eV too narrow.", "With spin–orbit coupling a gap in r²SCAN+U+rVV10 is usually too narrow, so it needn't be nearer the real one than the gap without.", "r²SCAN+U+rVV10 can choose the wrong magnetic order, or give one to a crystal that really has none."], "caution": "The crystal's structure or ground state is in some doubt; see the notes after the results.", "values": {"filled_shells": {"Pb 6s": {"electrons_per_atom": 2.0, "centre_eV": -6.42, "lower_mark_eV": -8.0, "upper_mark_eV": -0.3}, "Pb 6p": {"electrons_per_atom": 1.4, "centre_eV": null, "lower_mark_eV": null, "upper_mark_eV": -1.8}, "Mn 3d": {"electrons_per_atom": 5.2, "centre_eV": -3.34, "lower_mark_eV": -4.2, "upper_mark_eV": -1.3}, "Br 4p": {"electrons_per_atom": 5.5, "centre_eV": -2.18, "lower_mark_eV": -4.0, "upper_mark_eV": -0.6}}, "shares_within_0.3_eV_of_the_valence_band_top_percent": {"Br 4p": 77, "Mn 3d": 16, "Pb 6s": 5, "the rest": 1}, "shares_within_0.3_eV_of_the_conduction_band_bottom_percent": {"Mn 3d": 88, "Br 4p": 1, "the rest": 11}, "shares_of_the_highest_filled_state_percent": {"Br 4p": 81, "Pb 6s": 14, "Mn 3d": 5, "the rest": 1}, "shares_of_the_lowest_empty_state_percent": {"Mn 3d": 85, "Br 4p": 1, "the rest": 14}, "other_spins_edge_below_the_valence_band_top_eV": 0.09, "other_spins_edge_above_the_conduction_band_bottom_eV": 0.36, "top_and_bottom_have_opposite_spins": false}, "structure": {"cell": {"a": 6.846, "b": 11.857, "c": 12.743, "beta": 100.31}, "sites": [["Pb", "2a", 0, 0, 0], ["Mn", "2d", 0, 0.5, 0.5], ["Mn", "4g", 0, 0.3333, 0], ["Mn", "4h", 0, 0.1663, 0.5], ["Br", "4i", 0.1263, 0, 0.3807], ["Br", "4i", 0.4109, 0, 0.1276], ["Br", "8j", 0.128, 0.3336, 0.3829], ["Br", "8j", 0.1417, 0.1842, 0.8724]], "relaxed_in": "r²SCAN+U+rVV10 (U = 1.7 eV on Mn)", "starting_structure": "a calculated one from the Alexandria database"}, "ground_state": {"method": "r²SCAN+U+rVV10", "program": "our DFT code", "energy_above_hull_meV_per_atom": 19, "magnetic_order": "ferrimagnetic", "kind_of_order_is_decided_in_this_method": false}, "notes_on_the_results": {"notes": ["Part of Pb 6p lies far down, among the s bands, which pull its lower mark down to −14.4 eV, and can pull its centre too, which comes out at −4.31 eV, so neither is given as a value.", "The remaining notes are on the crystal's structure and ground state.", "The magnetic order is undecided, since the lowest states are too close to rank with confidence."]}, "run_times": {"this_property": ["Our DFT code, r²SCAN+U+rVV10 single point with density of states (18 atoms, 75 k-points, 500-point k-mesh for the density of states, spin-polarised): 3.0 min on 16 vCPUs (Intel Xeon)."]}}